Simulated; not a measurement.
{"formula": "Na6MnBr8", "space_group": "Fm-3m", "property": "relaxed structure and formation energy", "method": {"name": "r²SCAN+U+rVV10 (U = 1.7 eV on Mn)", "program": "dft", "known_error": "On oxides and halides with a U in our tests, it missed measured formation enthalpies by 0.03 eV per atom and volumes by 2% on average. Its competing phases and elements may have used any of our builds. Put on one zero, their energies agreed within 0.13 meV per atom in nine of ten, but about one magnetic run in fifty ended in another state."}, "notes": ["A learned potential took the relaxation's first steps, and DFT finished it. No distortion of lower symmetry was looked for, except any that an order of spins or orbitals brings, so the crystal may be unstable against one.", "The hull is built from a list of measured and predicted phases of these elements, in the same method. Most of those were relaxed by a learned potential and then loosely by DFT, which in a few left the potential's cell as it was.", "The energies of the metals with a U, and of O₂, F₂ and Cl₂, each have a shift that is fitted to measured formation enthalpies.", "A label such as Br1 counts that element's sites, in the structure's order.", "The formation energy is relative to bcc Na, Mn's fitted energy and solid Br₂.", "Our list of phases has no other structure of this formula, so none was compared.", "Its gap is called direct or indirect in the zone of the magnetic cell, which is twice as large as the crystal's primitive cell and folds its bands.", "In our tests on five chlorides and bromides, the gap in r²SCAN with a U was up to 1.5 eV too narrow.", "r²SCAN+U+rVV10 can choose the wrong magnetic order, or give one to a crystal that really has none."], "structure": {"cell": {"a": 11.714}, "sites": [["Na", "24d", 0, 0.25, 0.25], ["Mn", "4a", 0, 0, 0], ["Br", "8c", 0.25, 0.25, 0.25], ["Br", "24e", 0.2329, 0, 0]], "relaxed_in": "r²SCAN+U+rVV10 (U = 1.7 eV on Mn)", "before_relaxation": {"source": "a calculated one, made by putting other elements into a structure from the Materials Project or the Crystallography Open Database and relaxing it with the learned potential PET-OMat", "space_group": "Fm-3m", "cell": {"a": 12.008}, "sites": [["Na", "24d", 0, 0.25, 0.25], ["Mn", "4a", 0, 0, 0], ["Br", "8c", 0.25, 0.25, 0.25], ["Br", "24e", 0.2274, 0, 0]]}}, "values": {"formation_energy_eV_per_atom": -1.689, "energy_above_hull_meV_per_atom": 3, "band_gap_eV": 4.25, "gap_is_direct": true, "least_direct_gap_eV": 4.25, "density_g_per_cm3": 3.44, "volume_Å3_per_atom": 26.79, "magnetic_order": "antiferromagnetic", "kind_of_order_is_decided_in_this_method": true, "net_moment_μB_per_formula_unit": 0.0, "dimensions_of_bonding": 3, "is_polar": false, "nearest_neighbours_Å": {"Mn–Br": 2.73, "Na–Br": 2.93}, "neighbours": {"Na": "6 Br (2 at 2.93 and 4 at 2.94 Å) [NaBr₆ octahedron, angles 82 to 98°]", "Mn": "6 Br at 2.73 Å [MnBr₆ octahedron]", "Br1": "6 Na at 2.93 Å", "Br2": "1 Mn at 2.73 Å and 4 Na at 2.94 Å"}, "lowest_mixture_of_other_formulas": [{"formula": "NaBr", "space_group": "Fm-3m", "share_of_atoms": 0.8, "formation_energy_eV_per_atom": -1.8, "structure_is_from": "the Materials Project"}, {"formula": "MnBr2", "space_group": "P-3m1", "share_of_atoms": 0.2, "formation_energy_eV_per_atom": -1.259, "structure_is_from": "the Materials Project"}], "energy_above_that_mixture_meV_per_atom": 3}, "notes_on_the_results": {"notes": ["Through its 6 Br, Na shares edges with 8 Na and 2 Mn, and corners with 6 Na (Na–Br–Na 172 to 180°). Through its 6 Br, Mn shares edges with 12 Na.", "The relaxed crystal is itself among the listed phases, one built by analogy with a form of Na₆MnCl₈.", "The spins lie 8.3 Å or more apart and hardly couple, so they would be paramagnetic at all but the lowest temperatures.", "Occupations of the d shells' natural orbitals, out of 1 for each spin, with U = 1.7 eV on Mn: Mn, majority 1.00 × 5 and minority 0.10 × 2, 0.02 × 3."]}, "run_times": {"relaxation_and_ground_state": ["The learned potential PET-OMat, first guess at the structure, which DFT may not use (15 atoms): 8 s on 4 vCPUs (AMD EPYC).", "r²SCAN+U+rVV10 single point, 3 runs (15 atoms, spin-polarised): from 10 s (3×3×3 k-mesh, light settings) to 14 s (3×3×3 k-mesh) on 4 vCPUs (Intel Xeon), summing to 36 s.", "r²SCAN+U+rVV10 single point, 5 runs (spin-polarised): from 7 s (15 atoms, 5×5×5 k-mesh) to 15 s (30 atoms, 64 k-points) on 16 vCPUs (AMD EPYC), summing to 49 s.", "r²SCAN+U+rVV10 relaxation (15 atoms, 3×3×3 k-mesh, spin-polarised, 5 steps): 7 s on 16 vCPUs (AMD EPYC).", "r²SCAN+U+rVV10 single point with band energies, 2 runs (30 atoms, 64 k-points, spin-polarised): 13 s (bands at 8 k-points) and 83 s (bands at 15 k-points) on 16 vCPUs.", "Together these used 43 vCPU-minutes."]}}